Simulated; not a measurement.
{"formula": "ZnSn(SO4)2", "space_group": "R-3", "property": "effective masses", "method": {"name": "r²SCAN without spin–orbit coupling or phonons, as the bare bands' conductivity masses, averaged over each edge's carriers at 300 K", "program": "The DFT code and BoltzTraP2 26.3.1", "known_error": "In our tests against HSE06 with spin–orbit coupling, r²SCAN's mean masses were 8% off for the electrons of 12 semiconductors and 13% off for the holes of nine, which were mostly too light."}, "notes": ["A carrier's mass is the harmonic mean over directions.", "The distance to the next band is the least at one k-point, among the states within 0.1 eV of the edge.", "Spin–orbit coupling on its heavy atoms can change the masses markedly.", "Coordinates of k are in the reciprocal axes of the conventional cell.", "The remaining notes are on the crystal's structure and ground state.", "The gap in r²SCAN is typically 20 to 30% too narrow, by our tests."], "structure": {"cell": {"a": 4.791, "c": 21.329}, "sites": [["Zn", "3a", 0, 0, 0], ["Sn", "3b", 0, 0, 0.5], ["S", "6c", 0, 0, 0.2534], ["O", "6c", 0, 0, 0.1835], ["O", "18f", 0.0079, 0.298, 0.7255]], "relaxed_in": "r²SCAN", "starting_structure": "a calculated one from the Alexandria database"}, "values": {"electron_mass_mₑ": 1.1, "electron_masses_by_direction_mₑ": {"in the ab plane": 0.94, "along c": 1.5}, "electron_density_of_states_mass_mₑ": 1.0, "effective_density_of_conduction_states_at_300_K_per_cm3": 2.7e+19, "conduction_bottom_at": "zone-boundary point k = (0, 0, 1.5)", "distance_to_the_next_conduction_band_eV": 1.0, "hole_mass_mₑ": 2.4, "hole_masses_by_direction_mₑ": {"in the ab plane": 2.2, "along c": 2.9}, "hole_density_of_states_mass_mₑ": 8.3, "effective_density_of_valence_states_at_300_K_per_cm3": 6e+20, "valence_top_at": "near k = (0.39, −0.09, 0.96)", "distance_to_the_next_valence_band_eV": 0.07}, "ground_state": {"method": "r²SCAN", "program": "dft", "energy_above_hull_meV_per_atom": 65, "magnetic_order": "none"}, "run_times": {"this_property": ["r²SCAN single point with band energies, 2 runs (12 atoms, 81 k-points): 8 s (bands at 1 k-point) and 11 s (bands at 68 k-points) on 4 vCPUs (AMD EPYC).", "r²SCAN single point with band energies, 4 runs (12 atoms, 81 k-points): from 10 s (bands at 286 k-points) to 15 s (bands at 320 k-points) on 16 vCPUs (AMD EPYC), summing to 48 s.", "BoltzTraP2, band interpolation and Boltzmann transport (12 atoms, 4 bands, 575 irreducible k-points): 6 s on 4 vCPUs (AMD EPYC).", "Together these used 14 vCPU-minutes."]}}